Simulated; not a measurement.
{"step": "SiFI2* → SiFI* + I*", "face": "δ-Ni₂Si(100)", "about": "Part of a network of reactions for the thermal atomic layer deposition of Ni2Si on itself. The slab was cut from the crystal at rev-vdW-DF2's lattice (a = 5.016, b = 3.715, c = 7.040 Å), and is 6.9 Å thick, with its lowest 44% of atoms held and Ni outermost. In rev-vdW-DF2 it had the lowest surface energy, by only 1 to 3%, of 57 endings of 9 low-index faces that aren't polar, each in its smallest cell, at chemical potentials midway between those of the film's equilibria with its two neighbouring solids. In rev-vdW-DF2's tests of this slab with Cl, CO and an adatom, a finer k-mesh than the energies' moved an energy of adsorption by up to 0.007 eV (0.5%), a wider cell (where the site was the same) by 0.009 eV (0.7%), and more held layers by 0.07 eV (5.0%), where the percentages are of those energies' mean size. The film is taken to be this form of the crystal, though it may grow in another, or be amorphous.", "method": "Plane-wave PAW DFT in our DFT code. rev-vdW-DF2 made the structures and vibrations, from starts that learned potentials proposed, and r²SCAN+rVV10, optB88-vdW and RPBE are single points on those structures. optB88-vdW is close kin to rev-vdW-DF2, so their agreement shows little, and RPBE has no dispersion, so it binds large fragments too weakly. A star marks what is adsorbed. Each fragment is alone in its cell on a clean face, where a film that grows is crowded and rough. Energies are electronic, with no zero-point energy unless they say so. The slab is Ni48Si24, with its lowest 32 atoms held, in a cell of 1.05 nm² by 22.5 Å, with a dipole correction. Its k-mesh is 2×2 shifted for structures and 3×3 for energies, which are extrapolated from a Gaussian smearing of 0.2 eV. Each energy had a search for lower electronic states. rev-vdW-DF2's also tested for a magnet, and the other methods have spin only where it found one. Wavenumbers are with the slab held still, so by the reduced mass the stretch of a bond to one of its atoms is too low, by up to about half where that atom is much the lighter. Reactants and products are each at their lowest found, and apart, from runs that aren't among those timed here. Atoms count as bonded within 1.22 times the sum of their covalent radii plus 0.1 Å, and hollows of different stacking aren't told apart.", "search": "The learned potential PET-MAD began 18 scans and 40 guesses with the bonds half made, and refined the lowest, which it also tried at 24 other places. Another learned potential climbed from 32 copies of the lowest tops. DFT tried 3 of the lowest paths, and a lower one may exist. Moves between sites and conformers are taken to be faster than the step. One calculator jumped between all these structures, which is the likely cause of any warning on its trajectory's energy.", "known_errors": ["Against 15 barriers of small molecules on Ru, Rh, Ir and NiAl, derived from measurements (three are those of functionals that match molecular beams, one of them RPBE), the mean absolute error was 0.41 eV (46% of the mean size) in rev-vdW-DF2, 0.50 (55%) in r²SCAN+rVV10, 0.35 (39%) in optB88-vdW and 0.16 (18%) in RPBE. On average rev-vdW-DF2 put the 7 from the gas 0.56 eV (77%) too low, the 5 splittings on the surface 0.29 eV (31%) too low and the 3 recombinations 0.28 eV (22%) too high. In rev-vdW-DF2, 29 differences between them of over 0.2 eV (0.87 on average) were 58% off, and 86% had the right sign. So rev-vdW-DF2 missed our pass mark (0.2 eV and 25%, with differences under 50% off and 85% right in sign). RPBE met it. Trends between faces are barely tested. No measured case had a halogen, a precursor or a large ligand, or was on Mo or a silicide.", "A random 162 steps were searched again on PET-MAD alone, about three times as hard and from another seed. In rev-vdW-DF2 its top was over 0.1 eV lower (about 14% of a typical barrier) in 24, and that much higher in 11. Only 10 of the lower ones were converged saddles that lead to the products, and those were at most 0.5 eV lower.", "As a test of the program alone, VASP made r²SCAN+rVV10 single points on the same structures for 1099 steps of smaller fragments without spin. Its barriers differed from our DFT code's by a mean 0.004 eV (0.6% of their mean size), and by at most 0.03."], "outcome": "On the lowest proposed path DFT found no saddle, and its start relaxed straight to the products. The top is no stationary point: DFT relaxed it with its reacting coordinates held where PET-MAD's path was highest, and with springs on any other bond within the adsorbate that was about to part.", "top_above_the_reactants_eV": {"rev-vdW-DF2": 0.07, "r²SCAN+rVV10": 0.09, "optB88-vdW": 0.06, "RPBE": 0.13, "range": "0.07 eV, of values near zero (0.03 eV without RPBE)"}, "rates": {"about": "By transition-state theory, at kT/h over the highest in free energy of the top and the two sides, with no tunnelling, diffusion or count of equivalent paths. Where two fragments meet, a constant is per site, and is to be multiplied by both coverages. The adsorbate's atoms vibrate harmonically on a rigid slab, with imaginary modes and those under 50 cm⁻¹ raised to that, which understates the entropy of what is loosely bound.", "°C": [200, 300, 400], "forward": {"rev-vdW-DF2_zero_point_change_to_the_top_eV": 0.0, "rev-vdW-DF2_prefactor_over_the_top_at_300_°C_per_s": "2.0e+12", "log10_rate_constant_per_s": {"rev-vdW-DF2": [11.6, 11.8, 11.8], "r²SCAN+rVV10": [11.3, 11.5, 11.6], "optB88-vdW": [11.7, 11.8, 11.9], "RPBE": [11.0, 11.2, 11.4], "range": [0.7, 0.6, 0.5], "range_without_RPBE": [0.4, 0.3, 0.3]}}, "backward": {"rev-vdW-DF2_zero_point_change_to_the_top_eV": 0.0, "rev-vdW-DF2_prefactor_over_the_top_at_300_°C_per_s": "1.3e+12", "log10_rate_constant_per_s": {"rev-vdW-DF2": [4.6, 5.9, 6.9], "r²SCAN+rVV10": [3.4, 4.9, 6.0], "optB88-vdW": [5.4, 6.6, 7.4], "RPBE": [4.7, 6.0, 6.9], "range": [2.0, 1.7, 1.4], "range_without_RPBE": [2.0, 1.7, 1.4]}}}, "in_rev-vdW-DF2": {"apart": {"SiFI2*": "Si to 2 Ni; I to 2 Ni; I to 1 Ni", "SiFI*": "Si to 3 Ni and 1 Si; I to 2 Ni", "I*": "I to 2 Ni"}, "along_the_path": {"top": {"eV_against_the_top_on_the_structures_mesh": 0.0, "parting_Si2–I4_Å": 3.3, "bonded": "Si to 2 Ni and 1 Si; I to 2 Ni; I to 1 Ni"}, "after": {"eV_against_the_top_on_the_structures_mesh": -0.36, "parting_Si2–I4_Å": 3.47, "bonded": "Si to 2 Ni and 1 Si; I to 2 Ni (×2)"}}, "at_the_top": {"bonds_to_the_slab_Å": {"Si2–Ni(s)": [2.17, 2.25], "Si2–Si(s)": [2.91], "I3–Ni(s)": [2.61, 2.68], "I4–Ni(s)": [2.52]}, "own_bonds_Å": {"F1–Si2": 1.61, "Si2–I3": 2.72}, "bader_charge_e": 0.01, "bader_charges_e": {"F1": -0.86, "Si2": 1.37, "I3": -0.24, "I4": -0.26}, "work_function_eV": {"clean": 4.95, "with_it": 5.07}, "d_band_centre_of_the_bonded_atoms_when_clean_eV": -1.48, "largest_move_of_a_slab_atom_Å": 0.47, "wavenumbers_cm-1": "31i 24 48 62 102 116 121 134 185 238 306 845", "structure_Å": "F1 0.00 0.00 2.87; Si2 0.08 -0.72 1.44; I3 1.91 -2.64 2.04; I4 -2.96 -1.79 2.18; Si(s) 0.71 -2.01 -1.10; Ni(s) 0.25 0.17 -0.54; Ni(s) -1.53 -1.59 0.12; Ni(s) 2.90 -2.34 -0.43; Ni(s) 1.15 -4.13 0.05"}}, "notes": ["Another path has a saddle in rev-vdW-DF2, at +0.23 eV from this top."], "run_times": ["a search for a fragment's poses with the learned potential PET-MAD (76 atoms): 394 s on 16 vCPUs (AMD EPYC).", "a search for a step's saddles with the learned potential PET-MAD (76 atoms): 698 s on 16 vCPUs (AMD EPYC).", "rev-vdW-DF2 search for a saddle and its ends in our DFT code, with the learned potential PET-MAD choosing the steps (76 atoms): 785 s on 16 vCPUs (AMD EPYC).", "rev-vdW-DF2 relaxation of a slab in our DFT code (72 atoms): 23 s on 16 vCPUs (AMD EPYC).", "rev-vdW-DF2 single point on a slab in our DFT code, with a search for lower electronic states, 3 runs (72 to 76 atoms): 21 to 305 s each on 16 vCPUs (AMD EPYC).", "r²SCAN+rVV10 single point on a slab in our DFT code, with a search for lower electronic states, 2 runs (72 to 76 atoms): 89 to 172 s each on 16 vCPUs (AMD EPYC, Intel Xeon).", "optB88-vdW single point on a slab in our DFT code, with a search for lower electronic states, 2 runs (72 to 76 atoms): 32 to 100 s each on 16 vCPUs (AMD EPYC, Intel Xeon).", "RPBE single point on a slab in our DFT code, with a search for lower electronic states, 2 runs (72 to 76 atoms): 26 to 32 s each on 16 vCPUs (AMD EPYC).", "searches for saddles and their ends with a learned potential, and not DFT (76 atoms): 7 s on one shared H100.", "rev-vdW-DF2 force constants of an adsorbate by finite differences in our DFT code (76 atoms): 732 s on 16 vCPUs (Intel Xeon)."]}